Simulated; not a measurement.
{"formula": "Li2MnIrO6", "space_group": "C2", "property": "refractive index and optical absorption", "method": {"name": "r²SCAN+U by independent particles, moved to HSE06's gap, without excitons, local fields, phonons or spin–orbit coupling", "program": "dft", "known_error": "We have no test on magnets, and in our tests on 54 other crystals with direct gaps over 1.2 eV, it missed the refractive index measured below the gap by 3% on average."}, "notes": ["Spin–orbit coupling, which is left out, may change the gap and this spectrum.", "The onsets share the error of HSE06's gap. In our tests on 44 magnetic insulators of 3d metals, HSE06 missed the measured gap, mostly an edge of absorption, by 0.7 eV on average, and was usually too wide.", "The remaining notes are on the crystal's structure and ground state.", "With spin–orbit coupling a gap in r²SCAN+U is usually too narrow, so it needn't be nearer the real one than the gap without.", "The magnetic orders were compared without spin–orbit coupling, which is strong on Ir, and can change which is lowest.", "r²SCAN+U can choose the wrong magnetic order, or give one to a crystal that really has none."], "caution": "Some of these results are doubtful; see the notes after them.", "values": {"refractive_index_at_long_wavelengths": 2.53, "electronic_permittivity": 6.38, "refractive_index_at_589_nm": 2.94, "refractive_index_at_589_nm_by_polarisation": {"nearly perpendicular to the ab plane": 2.89, "along b": 2.87, "at 3° from a": 3.1}, "birefringence_at_long_wavelengths": 0.286, "birefringence_at_589_nm": 0.231, "abbe_number": null, "onset_of_direct_absorption_at_1_per_μm_eV": 1.97, "onset_above_band_gap_eV": 0.14, "onset_of_direct_absorption_at_10_per_μm_eV": 2.58, "direct_absorption_at_589_nm_per_μm": 7.3, "efficiency_of_an_ideal_solar_cell_0.5_μm_thick_by_direct_absorption_percent": 20.9}, "structure": {"cell": {"a": 5.124, "b": 8.545, "c": 5.159, "beta": 112.05}, "sites": [["Li", "2a", 0, 0, 0], ["Li", "2a", 0, 0.3665, 0], ["Mn", "2b", 0, 0.5397, 0.5], ["Ir", "2b", 0, 0.1992, 0.5], ["O", "4c", 0.2028, 0.3743, 0.7294], ["O", "4c", 0.2235, 0.1824, 0.2737], ["O", "4c", 0.2301, 0.5487, 0.2829]], "relaxed_in": "r²SCAN+U (U = 1.7 eV on Mn)", "starting_structure": "a calculated one from the Open Quantum Materials Database"}, "ground_state": {"method": "r²SCAN+U", "program": "dft", "energy_above_hull_meV_per_atom": 82, "magnetic_order": "antiferromagnetic"}, "notes_on_the_results": {"notes": ["Every transition is moved up by 1.18 eV, which makes the least direct gap 1.96 eV, as in HSE06. The band gap in HSE06 is 1.83 eV, and without phonons nothing is absorbed between the two.", "The transition across r²SCAN+U's least direct gap is weak: its Kane energy 2|p|²/m is 0.01 eV, as a mean over polarisations. No transition at that point up to 3.0 eV higher has a mean Kane energy of 1 eV.", "The polarisations' onsets lie close together: their spread, from where one reaches 1 per μm to where all do, is 0.07 eV.", "Up to 9 eV, the mean ε₂, smoothed by 0.1 eV, has peaks of 8.0 at 3.2 eV, 5.8 at 3.9 eV, 4.5 at 5.4 eV and 8.0 at 7.9 eV.", "Light of 589 nm lies above the direct gap, so the index there is the real part of a complex one, which we haven't tested and which can change fast with the wavelength. The mean index rises by 0.6102 from 656 to 486 nm, for an Abbe number of 3.1, which doesn't count, since the crystal absorbs at or near those wavelengths.", "Sunlight (AM1.5G) offers 18.9 mA/cm² above the band gap of 1.83 eV, of which a film 500 nm thick on a mirror, with no reflection at its front, absorbs 14.9 by direct transitions. With only the radiative loss of a perfect absorber with that gap, a film's efficiency would be 20.9%. That is as uncertain as the absorption near the edge.", "The shift exceeds the gap that it corrects, so the strength of the absorption near the edge is uncertain. Where that absorption is strong, the index is uncertain too, even at long wavelengths. In a magnet one shift for all transitions is crude, and those within an ion's own shell, which colour many such crystals, are missing. If p, d or f levels of Ir form a band edge, spin–orbit coupling mixes them, which can brighten a weak or forbidden transition, though not one that parity forbids.", "HSE06 can hold up moments and open a false gap in a compound of a 4d or 5d metal that is really a metal, as many ruthenates and molybdates are.", "The remaining notes are on the crystal's structure and ground state.", "Another structure of this formula, one from OQMD in space group C2 too but with its atoms arranged differently, lies 6 meV per atom below the crystal.", "The crystal has moments on Ir, which has no U, and in our tests on such compounds the gap in r²SCAN+U was typically a third of HSE06's."]}, "run_times": {"this_property": ["HSE06 single point with band energies (20 atoms, 32 k-points, bands at 5 k-points, spin-polarised): 60 s on 16 vCPUs (Intel Xeon).", "r²SCAN+U single point with independent-particle optics (20 atoms, 225 k-points, 145 bands, k·p interpolation between the k-points, spin-polarised): 1.8 min on 16 vCPUs (Intel Xeon).", "r²SCAN+U single point with independent-particle optics (20 atoms, 225 k-points, 1 k-point for the optics, 45 empty bands, spin-polarised): 53 s on 16 vCPUs (Intel Xeon).", "Together these used 59 vCPU-minutes."]}}